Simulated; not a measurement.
{"formula": "Mg2In2Te5", "space_group": "P-3m1", "property": "electric field gradients and quadrupole couplings", "method": {"name": "r²SCAN+rVV10", "program": "dft", "known_error": "In our tests on 74 crystals, 83 quadrupole couplings of various elements lay typically 10% from the measured ones, and within 25% four times in five, though small ones can be far off."}, "notes": ["The gradients are for atoms at rest. Vzz is the tensor's principal value of largest size. A coupling is the size of eQVzz/h, for the isotope's tabulated quadrupole moment Q (Stone, IAEA, INDC(NDS)-0833, 2021). A site's number counts its element's sites in the structure's order.", "Spin–orbit coupling is left out, which can move the gradients at and beside In and Te. In our tests it moved some heavy elements' by next to nothing, and Bi's in Bi₂Se₃ by over half.", "The remaining notes are on the crystal's structure and ground state.", "Without spin–orbit coupling, a narrow gap in r²SCAN+rVV10 of a compound of Sb, Te, Hg or Tl can be too wide as well as too narrow.", "With spin–orbit coupling a gap in r²SCAN+rVV10 is usually too narrow, so it needn't be nearer the real one than the gap without."], "caution": "The crystal's structure or ground state is in some doubt; see the notes after the results.", "structure": {"cell": {"a": 4.343, "c": 17.788}, "sites": [["Mg", "2d", "1/3", "2/3", 0.0967], ["In", "2d", "1/3", "2/3", 0.6706], ["Te", "1a", 0, 0, 0], ["Te", "2d", "1/3", "2/3", 0.4049], ["Te", "2d", "1/3", "2/3", 0.8228]], "relaxed_in": "r²SCAN+rVV10", "starting_structure": "a calculated one, made by putting other elements into a structure from the Materials Project or the Crystallography Open Database and relaxing it with the learned potential PET-OMat"}, "values": {"sites": {"Mg": {"Vzz_1e21_V_per_m2": 0.23, "asymmetry": 0.0, "isotope": "25Mg", "quadrupole_coupling_size_MHz": 1.08, "highest_NQR_line_MHz": 0.325}, "In": {"Vzz_1e21_V_per_m2": -8.96, "asymmetry": 0.0, "Vzz_axis": "along c (towards a neighbouring Te)", "isotope": "115In", "quadrupole_coupling_size_MHz": 167, "highest_NQR_line_MHz": 27.9}, "Te1": {"Vzz_1e21_V_per_m2": -2.6, "asymmetry": 0.0}, "Te2": {"Vzz_1e21_V_per_m2": -14.7, "asymmetry": 0.0}, "Te3": {"Vzz_1e21_V_per_m2": 46.4, "asymmetry": 0.0}}}, "ground_state": {"method": "r²SCAN+rVV10", "program": "dft", "energy_above_hull_meV_per_atom": 20, "magnetic_order": "none"}, "notes_on_the_results": {"notes": ["By Löwdin's projections, In's p orbital along the axis of Vzz holds 0.62 electrons, and the two across it 0.55 each on average. These counts move charge from anions to cations, so they compare only between sites with like neighbours, and to about 0.03 electron. In our tests an imbalance of under 0.2 electron followed the gradient poorly.", "The remaining notes are on the crystal's structure and ground state.", "The crystal's relaxation moved far from the starting structure."]}, "run_times": {"this_property": ["r²SCAN+rVV10 single point with electric field gradients (9 atoms, 225 k-points): 21 s on 4 vCPUs (AMD EPYC).", "r²SCAN+rVV10 single point (9 atoms, 225 k-points): 27 s on 4 vCPUs (AMD EPYC).", "Together these used 3.2 vCPU-minutes."]}}